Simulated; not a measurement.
{"material": "HfO2 with Ba on 6.25% of the cation sites and compensating vacancies on 3.12% of the O sites, stress-free", "wanted": "its permittivity, stiffness and piezoelectric constants", "series": ["Fluorite oxides with 2 Ba on cation sites and 2 anion vacancies, in a cell of 32 formula units, stress-free: the host changes", "HfO2 with 2 X on cation sites and 2 anion vacancies, in a cell of 32 formula units, stress-free: the element X changes", "HfO2 with n Ba on cation sites and n anion vacancies, in a cell of 32 formula units, stress-free: the number n changes"], "method": "Plane-wave PAW DFT in our DFT code, at 0 K, in a neutral periodic cell of 32 formula units, Hf30Ba2O62, with a smooth cutoff centred at 570 eV (510 in HSE06). Structures were searched with the learned potential PET-MAD, and relaxed on the forces of r²SCAN+rVV10. The cations are in one fixed quasi-random arrangement. Vacancies and guest anions are on the lowest sites that a search of each stress-free phase found. The search for the tetragonal phase leans against forms in which Hf and Zr lose their eighth bond, so such a form can lie lower. The cell's edges are relaxed and its angles held, but for the monoclinic one. Values in r²SCAN, PBEsol, LDA and HSE06 are each relaxed again in that functional, on its own lattice. Gaps are between the last filled and the first empty level on four k-points that include Γ, after a search for lower electronic states. Optical permittivities and Born charges are by perturbation theory, on k-points that our DFT code refines. The ions' harmonic response, the stiffness and the Berry phases are by finite differences on the k-point (¼, ¼, ¼), and in HSE06 on those four points.", "definitions": "Permittivities are relative and at fixed strain, stiffnesses are at fixed field, and piezoelectric constants are the proper ones. All are those of one domain, with no part from moving walls, hopping defects or a change of phase. Axes 1, 2 and 3 are x, y and z, which lie along or near each cell's a, b and c. In the polar phase a is the long axis, and c points along the polarisation as counted from the fluorite structure. The tetragonal phase has a cell like the fluorite's, and its fourfold axis is that of its largest shift, which is usually a. d33f is along c, with the plane across it clamped. A mean is a third of the trace. The effective polar frequency is that at which one vibration with all the Born charges' strength would give the ions' part of the permittivity. The shifts are means along axis 3, for a field or a strain along it, and linearity is tested only there. Coordinations are Hoppe's effective ones.", "known_errors": ["Mean errors of r²SCAN+rVV10 against measurements at room temperature, with marks that were set beforehand: monoclinic and polar fluorites' static permittivity, 17% on 4 values (mark 25%); bulk yttria-stabilised zirconia's static permittivity, 21% on 4 values (mark 20%) and 44% on 1 change with doping, which misses; doped tetragonal and cubic films' static permittivity, 41% on 6 values (mark 25%), which misses; yttria-stabilised zirconia's optical permittivity, 9% on 1 value (mark 10%).", "For HfO2 and its alloys alone, the sizes were off by these amounts: static permittivity −31 to +145% (8 values).", "For ZrO2 and its alloys alone, the sizes were off by these amounts: static permittivity −11 to +27% (6 values); optical permittivity +9% (1 value).", "Laboratories differ by up to about half on these permittivities. Stiffnesses, piezoelectric constants, strained films and uncompensated vacancies weren't checked against measurements.", "Against denser k-meshes, in one or two doped cells, the semilocal permittivities, stiffnesses and e33 moved by 0.2% at most, and the shears' e by under 2%, but the one k-point splits tetragonal HfO2's two equal principal values by up to 6%.", "In 16 polar cells VASP, along our DFT code's patterns of shifts, differed on average by 2.9% in the ions' part of ε33, 3.7% in e33 and 0.6% in C33.", "In 3 doped hafnias, the standard deviation between two or three quasi-random arrangements was 0 to 2% in the monoclinic phase's mean static permittivity, 1 to 5% in the polar one's, 18 to 39% in the tetragonal one's and 7 to 43% in e33.", "In 5 doped zirconias, the standard deviation between two or three quasi-random arrangements was 0 to 1% in the monoclinic phase's mean static permittivity, 1 to 10% in the polar one's, 2 to 7% in the tetragonal one's and 3 to 32% in e33."], "doubts": ["Some of these results are doubtful; see the notes after them."], "phases": {"polar orthorhombic (Pca2₁)": {"mean_static_permittivity": {"r²SCAN+rVV10": 21.6, "r²SCAN": 22.5, "PBEsol": 23.0, "LDA": 21.7, "HSE06": 22.0}, "static_permittivity_11_22_33": {"r²SCAN+rVV10": [19.9, 21.7, 23.2], "r²SCAN": [20.8, 22.6, 24.1], "PBEsol": [21.4, 23.5, 24.3], "LDA": [20.0, 22.2, 22.8], "HSE06": [20.6, 21.9, 23.7]}, "mean_optical_permittivity": {"r²SCAN+rVV10": 4.69, "r²SCAN": 4.65, "PBEsol": 5.08, "LDA": 5.11, "HSE06": 4.37}, "e33_C_per_m2": {"r²SCAN+rVV10": -1.48, "r²SCAN": -1.36, "PBEsol": -1.43, "LDA": -1.6, "HSE06": -1.4}, "e31_C_per_m2": {"r²SCAN+rVV10": -1.59, "r²SCAN": -1.89, "PBEsol": -1.56, "LDA": -1.27, "HSE06": -1.94}, "e32_C_per_m2": {"r²SCAN+rVV10": -1.8, "r²SCAN": -1.84, "PBEsol": -1.76, "LDA": -1.71, "HSE06": -1.86}, "e15_C_per_m2": {"r²SCAN+rVV10": -0.32, "r²SCAN": -0.45, "PBEsol": -0.33, "LDA": -0.21, "HSE06": -0.53}, "e24_C_per_m2": {"r²SCAN+rVV10": 0.44, "r²SCAN": 0.41, "PBEsol": 0.46, "LDA": 0.5, "HSE06": 0.31}, "d33_pm_per_V": {"r²SCAN+rVV10": -2.4, "r²SCAN": -1.8, "PBEsol": -2.4, "LDA": -3.2, "HSE06": -1.9}, "d31_pm_per_V": {"r²SCAN+rVV10": -2.4, "r²SCAN": -3.9, "PBEsol": -2.5, "LDA": -1.0, "HSE06": -4.2}, "d32_pm_per_V": {"r²SCAN+rVV10": -3.7, "r²SCAN": -3.6, "PBEsol": -3.8, "LDA": -3.6, "HSE06": -3.6}, "d15_pm_per_V": {"r²SCAN+rVV10": -3.9, "r²SCAN": -6.0, "PBEsol": -4.4, "LDA": -2.4, "HSE06": -7.6}, "d24_pm_per_V": {"r²SCAN+rVV10": 4.6, "r²SCAN": 4.3, "PBEsol": 5.3, "LDA": 5.3, "HSE06": 3.1}, "d33f_pm_per_V": {"r²SCAN+rVV10": -4.29, "r²SCAN": -3.96, "PBEsol": -4.35, "LDA": -4.69, "HSE06": -4.07}, "C11_C22_C33_GPa": {"r²SCAN+rVV10": [362, 339, 351], "r²SCAN": [337, 337, 352], "PBEsol": [343, 324, 336], "LDA": [380, 339, 347], "HSE06": [328, 341, 356]}, "C23_C13_C12_GPa": {"r²SCAN+rVV10": [111, 105, 130], "r²SCAN": [109, 96, 119], "PBEsol": [107, 103, 126], "LDA": [114, 119, 144], "HSE06": [107, 91, 114]}, "C44_C55_C66_GPa": {"r²SCAN+rVV10": [92, 84, 112], "r²SCAN": [90, 76, 105], "PBEsol": [86, 77, 104], "LDA": [91, 87, 114], "HSE06": [90, 72, 102]}, "Hill_bulk_and_shear_moduli_GPa": {"r²SCAN+rVV10": [193, 103], "r²SCAN": [185, 99], "PBEsol": [186, 96], "LDA": [201, 103], "HSE06": [182, 98]}, "gap_eV": {"r²SCAN+rVV10": 4.37, "r²SCAN": 4.41, "PBEsol": 3.81, "LDA": 3.78, "HSE06": 5.46}, "lattice_constants_A": {"r²SCAN+rVV10": [5.278, 5.013, 5.103], "r²SCAN": [5.295, 5.03, 5.121], "PBEsol": [5.273, 5.016, 5.102], "LDA": [5.226, 4.973, 5.054], "HSE06": [5.293, 5.038, 5.123]}, "what_explains_them_in_r²SCAN+rVV10": {"volume_per_cation_site_A3": 33.76, "density_g_per_cm3": 10.177, "by_element": {"Ba": {"coordination": 6.7, "bond_A": 2.599, "bader_charge_e": 1.53, "mean_born_charge_e": 2.86, "shift_against_O_pm_per_MV_per_cm": 0.49, "shift_against_O_pm_per_percent_of_strain": -1.73}, "Hf": {"coordination": 6.5, "bond_A": 2.125, "bader_charge_e": 2.72, "mean_born_charge_e": 5.16, "shift_against_O_pm_per_MV_per_cm": 0.8, "shift_against_O_pm_per_percent_of_strain": -1.07}, "O": {"coordination": 3.2, "bond_A": 2.126, "bader_charge_e": -1.36, "mean_born_charge_e": -2.59}}, "largest_shear_stress_that_the_held_shape_leaves_GPa": 0.3, "anions'_mean_polar_shift_A": 0.294, "vacancies'_and_guest_anions'_sites": [{"what": "anion vacancy", "bonded_sites": ["Ba", "Hf", "Hf"], "nearest_dopant_A": 2.0, "nearest_vacancy_A": 6.9}, {"what": "anion vacancy", "bonded_sites": ["Ba", "Hf", "Hf"], "nearest_dopant_A": 2.0, "nearest_vacancy_A": 6.9}], "effective_polar_frequency_per_cm": 297, "ions'_part_of_the_permittivity_33": {"linear": 18.6, "between fields of ±1 MV/cm": 18.6}, "with_the_ions_clamped": {"e33_C_per_m2": 0.53, "C33_GPa": 420}, "ions'_part_of_e33_C_per_m2": {"linear": -2.01, "between strains of ±0.5%": -2.02}}}, "tetragonal (P4₂/nmc)": {"mean_static_permittivity": {"r²SCAN+rVV10": 26.6, "r²SCAN": 27.3, "PBEsol": 28.0, "LDA": 27.3, "HSE06": 26.5}, "static_permittivity's_principal_values": {"r²SCAN+rVV10": [22.5, 26.7, 30.6], "r²SCAN": [22.6, 27.8, 31.4], "PBEsol": [23.9, 28.0, 32.0], "LDA": [23.5, 26.7, 31.5], "HSE06": [22.1, 26.8, 30.4]}, "mean_optical_permittivity": {"r²SCAN+rVV10": 4.67, "r²SCAN": 4.64, "PBEsol": 5.06, "LDA": 5.09, "HSE06": 4.36}, "Hill_bulk_and_shear_moduli_GPa": {"r²SCAN+rVV10": [211, 85]}, "gap_eV": {"r²SCAN+rVV10": 4.73, "r²SCAN": 4.76, "PBEsol": 4.18, "LDA": 4.15, "HSE06": 5.92}, "lattice_constants_A": {"r²SCAN+rVV10": [5.187, 5.122, 5.096], "r²SCAN": [5.205, 5.135, 5.108], "PBEsol": [5.181, 5.12, 5.095], "LDA": [5.13, 5.076, 5.052], "HSE06": [5.203, 5.135, 5.11]}, "share_of_Hf_and_Zr_with_eight_bonds_of_those_that_vacancies_allow": {"r²SCAN+rVV10": 0.31, "r²SCAN": 0.31, "PBEsol": 0.31, "LDA": 0.36, "HSE06": 0.31}, "what_explains_them_in_r²SCAN+rVV10": {"volume_per_cation_site_A3": 33.85, "density_g_per_cm3": 10.151, "by_element": {"Ba": {"coordination": 7.5, "bond_A": 2.611, "bader_charge_e": 1.55, "mean_born_charge_e": 2.84, "shift_against_O_pm_per_MV_per_cm": 1.06}, "Hf": {"coordination": 6.6, "bond_A": 2.134, "bader_charge_e": 2.73, "mean_born_charge_e": 5.19, "shift_against_O_pm_per_MV_per_cm": 1.05}, "O": {"coordination": 3.3, "bond_A": 2.139, "bader_charge_e": -1.37, "mean_born_charge_e": -2.6}}, "largest_shear_stress_that_the_held_shape_leaves_GPa": 1.1, "anions'_mean_tetragonal_shift_along_a_b_c_A": [0.24, 0.02, 0.05], "vacancies'_and_guest_anions'_sites": [{"what": "anion vacancy", "bonded_sites": ["Ba", "Hf", "Hf", "Hf"], "nearest_dopant_A": 2.1, "nearest_vacancy_A": 5.7}, {"what": "anion vacancy", "bonded_sites": ["Ba", "Hf", "Hf", "Hf"], "nearest_dopant_A": 2.1, "nearest_vacancy_A": 5.7}], "effective_polar_frequency_per_cm": 260, "ions'_part_of_the_permittivity_33": {"linear": 25.2, "between fields of ±1 MV/cm": 25.8}}}, "monoclinic (P2₁/c)": {"mean_static_permittivity": {"r²SCAN+rVV10": 18.5, "r²SCAN": 19.1, "PBEsol": 19.3, "LDA": 18.3, "HSE06": 18.6}, "static_permittivity's_principal_values": {"r²SCAN+rVV10": [15.5, 18.6, 21.6], "r²SCAN": [15.8, 19.1, 22.4], "PBEsol": [16.4, 19.3, 22.2], "LDA": [15.6, 18.3, 20.9], "HSE06": [15.6, 18.5, 21.6]}, "mean_optical_permittivity": {"r²SCAN+rVV10": 4.51, "r²SCAN": 4.48, "PBEsol": 4.88, "LDA": 4.91, "HSE06": 4.21}, "Hill_bulk_and_shear_moduli_GPa": {"r²SCAN+rVV10": [194, 88]}, "gap_eV": {"r²SCAN+rVV10": 4.12, "r²SCAN": 4.15, "PBEsol": 3.57, "LDA": 3.53, "HSE06": 5.17}, "lattice_constants_A": {"r²SCAN+rVV10": [5.369, 5.141, 5.133], "r²SCAN": [5.385, 5.157, 5.147], "PBEsol": [5.361, 5.142, 5.142], "LDA": [5.312, 5.095, 5.099], "HSE06": [5.382, 5.168, 5.15]}, "what_explains_them_in_r²SCAN+rVV10": {"angles_deg": [90.0, 90.0, 97.6], "volume_per_cation_site_A3": 35.11, "density_g_per_cm3": 9.786, "by_element": {"Ba": {"coordination": 6.2, "bond_A": 2.58, "bader_charge_e": 1.54, "mean_born_charge_e": 2.85, "shift_against_O_pm_per_MV_per_cm": 0.78}, "Hf": {"coordination": 6.4, "bond_A": 2.115, "bader_charge_e": 2.71, "mean_born_charge_e": 5.1, "shift_against_O_pm_per_MV_per_cm": 0.57}, "O": {"coordination": 3.2, "bond_A": 2.12, "bader_charge_e": -1.36, "mean_born_charge_e": -2.56}}, "vacancies'_and_guest_anions'_sites": [{"what": "anion vacancy", "bonded_sites": ["Ba", "Hf", "Hf"], "nearest_dopant_A": 2.0, "nearest_vacancy_A": 6.2}, {"what": "anion vacancy", "bonded_sites": ["Ba", "Hf", "Hf"], "nearest_dopant_A": 2.0, "nearest_vacancy_A": 6.2}], "effective_polar_frequency_per_cm": 320, "ions'_part_of_the_permittivity_33": {"linear": 14.0, "between fields of ±1 MV/cm": 14.0}}}}, "changes": {"from": "HfO2, stress-free", "the polar phase's mean static permittivity": {"r²SCAN+rVV10": 0.7, "r²SCAN": 0.9, "PBEsol": 0.7, "LDA": 0.6, "HSE06": 1.2, "methods_agree_on_the_sign": "yes"}, "the polar phase's e33, in C/m²": {"r²SCAN+rVV10": -0.08, "r²SCAN": -0.09, "PBEsol": -0.09, "LDA": -0.13, "HSE06": -0.1, "methods_agree_on_the_sign": "yes"}, "the polar phase's d33 with its plane clamped, in pm/V": {"r²SCAN+rVV10": -0.87, "r²SCAN": -0.86, "PBEsol": -0.93, "LDA": -1.05, "HSE06": -0.96, "methods_agree_on_the_sign": "yes"}, "the tetragonal phase's mean static permittivity": {"r²SCAN+rVV10": -53.0, "r²SCAN": -94.8, "PBEsol": -57.4, "LDA": -28.9, "HSE06": -54.8, "methods_agree_on_the_sign": "yes"}, "the monoclinic phase's mean static permittivity": {"r²SCAN+rVV10": 1.2, "r²SCAN": 1.5, "PBEsol": 1.1, "LDA": 0.8, "HSE06": 1.6, "methods_agree_on_the_sign": "yes"}}, "r²SCAN+rVV10_structure_of_the_polar_phase": {"cell_A": [[10.556, 0.0, 0.0], [0.0, 10.027, 0.0], [0.0, 0.0, 10.207]], "fractional_positions": {"Ba": "0.0082 0.0355 0.0089; 0.7426 0.5317 0.7608", "Hf": "0.9805 0.9869 0.5035; 0.0198 0.7555 0.7533; 0.0199 0.7529 0.2483; 0.9879 0.4786 0.9978; 0.9801 0.4913 0.5003; 0.0107 0.2595 0.7398; 0.0110 0.2665 0.2711; 0.7682 0.9800 0.7435; 0.7653 0.9925 0.2545; 0.7451 0.7666 0.0208; 0.7333 0.7603 0.4904; 0.7679 0.4886 0.2494; 0.7298 0.2526 0.9991; 0.7301 0.2567 0.5028; 0.4855 0.9837 0.9960; 0.4799 0.9897 0.4963; 0.4981 0.7648 0.7388; 0.5154 0.7552 0.2469; 0.4902 0.4887 0.0036; 0.4845 0.4842 0.5006; 0.5169 0.2511 0.7472; 0.5173 0.2551 0.2499; 0.2586 0.9874 0.7521; 0.2658 0.9856 0.2521; 0.2360 0.7515 0.9988; 0.2289 0.7551 0.4986; 0.2661 0.4869 0.7434; 0.2684 0.4880 0.2477; 0.2542 0.2633 0.9873; 0.2341 0.2540 0.4964", "O": "0.8544 0.8327 0.8669; 0.8797 0.8402 0.6229; 0.8694 0.8541 0.3765; 0.8788 0.8432 0.1360; 0.9612 0.5836 0.8272; 0.8183 0.5899 0.5294; 0.9398 0.5783 0.3053; 0.8146 0.5791 0.0541; 0.8857 0.3191 0.8889; 0.8816 0.3515 0.6211; 0.8654 0.3511 0.3788; 0.8862 0.3468 0.1326; 0.9352 0.0758 0.7654; 0.8057 0.0758 0.5500; 0.9370 0.0861 0.3081; 0.7931 0.0885 0.0803; 0.6138 0.8607 0.8761; 0.6262 0.8889 0.6258; 0.6125 0.8912 0.3747; 0.6306 0.8965 0.1284; 0.5731 0.6522 0.5764; 0.6858 0.6631 0.3066; 0.5737 0.6560 0.0681; 0.6053 0.3701 0.8855; 0.6194 0.3809 0.6193; 0.6189 0.3955 0.3737; 0.6356 0.3896 0.1275; 0.6785 0.1401 0.8240; 0.5649 0.1493 0.5715; 0.6786 0.1590 0.3226; 0.5511 0.1553 0.0717; 0.3657 0.8539 0.8724; 0.3743 0.8563 0.6210; 0.3657 0.8484 0.3732; 0.3887 0.8539 0.1207; 0.4634 0.5882 0.8210; 0.3240 0.5913 0.5716; 0.4338 0.5840 0.3158; 0.3202 0.5821 0.0688; 0.3712 0.3603 0.8679; 0.3798 0.3487 0.6219; 0.3668 0.3521 0.3720; 0.3861 0.3521 0.1227; 0.4247 0.0886 0.8238; 0.3122 0.0875 0.5708; 0.4300 0.0878 0.3211; 0.2946 0.0833 0.0668; 0.1253 0.8794 0.8715; 0.1288 0.8948 0.6238; 0.1154 0.8912 0.3778; 0.1472 0.8707 0.1361; 0.2007 0.6567 0.8150; 0.0696 0.6547 0.5730; 0.1860 0.6524 0.3254; 0.0767 0.6400 0.0763; 0.1283 0.3923 0.8752; 0.1348 0.3904 0.6249; 0.1200 0.3981 0.3762; 0.1308 0.3508 0.1209; 0.1732 0.1527 0.8282; 0.0628 0.1648 0.5498; 0.1805 0.1561 0.3130"}}, "notes_on_the_results": {"doubts": ["In every method the tetragonal cell has distorted with the cell's own period, and only 31 to 36% of the Hf and Zr that could have eight bonds keep them. That can halve its permittivity."]}, "run_times": ["one phase's search with PET-MAD, and its r²SCAN+rVV10 relaxations in our DFT code, 3 runs (94 atoms): 995 to 1,939 s each on 4 vCPUs (AMD EPYC).", "one phase's search with PET-MAD, and its r²SCAN+rVV10 relaxations in our DFT code, 3 runs (94 atoms): 2,187 to 3,590 s each on 8 vCPUs (AMD EPYC).", "r²SCAN+rVV10 relaxations and responses to fields and strains, for 3 phases, in our DFT code (94 atoms): 4,774 s on 8 vCPUs (AMD EPYC).", "the phases relaxed again in r²SCAN, in our DFT code, with steps from PET-MAD (94 atoms): 188 s on 4 vCPUs (AMD EPYC).", "r²SCAN relaxations and responses to fields and strains, for 3 phases, in our DFT code (94 atoms): 2,635 s on 8 vCPUs (AMD EPYC).", "the phases relaxed again in PBEsol, in our DFT code, with steps from PET-MAD (94 atoms): 180 s on 4 vCPUs (AMD EPYC).", "PBEsol relaxations and responses to fields and strains, for 3 phases, in our DFT code (94 atoms): 1,965 s on 8 vCPUs (AMD EPYC).", "the phases relaxed again in LDA, in our DFT code, with steps from PET-MAD (94 atoms): 193 s on 4 vCPUs (AMD EPYC).", "LDA relaxations and responses to fields and strains, for 3 phases, in our DFT code (94 atoms): 1,679 s on 8 vCPUs (AMD EPYC).", "HSE06 relaxations and responses to fields and strains, for 3 phases, in our DFT code (94 atoms): 489 s on one H200."]}